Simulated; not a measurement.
{"formula": "BaSiO3", "space_group": "C2/c", "property": "surface energy and band edges", "of": {"face": "(1 1 -1)", "termination": "O (out of SiO), with O at 1.06 Å, Si (out of SiO) at 1.14 Å and O at 1.38 Å beneath it as cut"}, "method": {"name": "r²SCAN on a slab, with HSE06 for the band edges that are marked so", "program": "dft", "known_error": "In our tests on ten faces, ionisation energies were on average 0.4 eV off in HSE06 and 0.8 in r²SCAN, and up to 1.1 and 1.7 too low (MgO), and seven faces' affinities 0.3 and 0.4 eV off on average, and up to 0.9 and 1.2; the surface energy is untested."}, "notes": ["The band edges are the crystal's own, and leave out the face's states in the gap.", "The cut isn't flat, but goes round some atoms.", "The cut breaks 14.0 Ba–O (2.66 to 2.89 Å) bonds per nm², for the two new faces together.", "The slab is bare and stoichiometric. A learned potential (PET-OMat) chose its cut and starting positions, from which r²SCAN relaxed it, with its middle held. A reconstruction may have been missed.", "The remaining notes are on the crystal's structure and ground state.", "The gap in r²SCAN is typically 20 to 30% too narrow, by our tests."], "values": {"surface_energy_J_per_m2": 0.63, "ionisation_energy_eV": 6.58, "electron_affinity_eV": 1.39, "ionisation_energy_hse06_eV": 7.37, "electron_affinity_hse06_eV": 1.09, "gap_at_face_eV": 4.17, "filled_surface_states_above_valence_top_eV": 0.76, "empty_surface_states_below_conduction_bottom_eV": 0.27, "tensile_surface_stress_averaged_over_directions_N_per_m": 0.0, "outer_atoms_move_out_from_slab_middle_A": {"O": -0.17}}, "structure": {"cell": {"a": 12.977, "b": 7.513, "c": 11.343, "beta": 111.82}, "sites": [["Ba", "4c", 0.25, 0.25, 0], ["Ba", "8f", 0.0879, 0.2376, 0.4991], ["Si", "4e", 0, 0.8208, 0.25], ["Si", "8f", 0.1188, 0.463, 0.2466], ["O", "4e", 0, 0.3796, 0.25], ["O", "8f", 0.0448, 0.0763, 0.8826], ["O", "8f", 0.101, 0.316, 0.748], ["O", "8f", 0.125, 0.4121, 0.1128], ["O", "8f", 0.2145, 0.4122, 0.379]], "relaxed_in": "r²SCAN", "starting_structure": "a calculated one from the Alexandria database", "slab": {"atoms": 90, "thickness_A": 18.0, "surface_cell": {"a": 7.5, "b": 11.41, "gamma": 89.6}}}, "ground_state": {"method": "r²SCAN", "program": "dft", "energy_above_hull_meV_per_atom": 0, "magnetic_order": "none"}, "run_times": {"this_property": ["The learned potential PET-OMat, first guess at the structure, which DFT may not use (30 atoms): 20 s on 4 vCPUs (AMD EPYC).", "The learned potential PET-OMat, screening and relaxations of candidate slabs, 3 runs (at most 128 atoms): from 4.4 min (1 face) to 17 min (13 faces) on 16 vCPUs (AMD EPYC), summing to 27 min.", "r²SCAN relaxation in a fixed cell, 6 runs (cell with vacuum): from 48 s (60 atoms, 6 k-points, 5 steps) to 4.1 min (180 atoms, 4 k-points, 6 steps) on 16 vCPUs, summing to 13 min.", "r²SCAN single point, 10 runs: from 23 s (90 atoms, 2 k-points, cell with vacuum) to 3.7 min (180 atoms, 4 k-points, cell with vacuum) on 16 vCPUs, summing to 13 min.", "r²SCAN single point, 2 runs (30 atoms): 32 s (30 k-points) and 42 s (24 k-points) on 4 vCPUs (Intel Xeon).", "r²SCAN single point with band energies, 3 runs (cell with vacuum): from 3.0 min (90 atoms, 6 k-points, bands at 17 k-points) to 11 min (180 atoms, 4 k-points, bands at 14 k-points) on 16 vCPUs (Intel Xeon), summing to 19 min.", "r²SCAN single point with band energies (30 atoms, 15 k-points, bands at 1 k-point): 27 s on 4 vCPUs (Intel Xeon).", "HSE06 single point with band energies (30 atoms, 15 k-points, bands at 1 k-point): 51 s on 16 vCPUs (Intel Xeon).", "HSE06 single point, 3 runs (cell with vacuum): from 92 s (90 atoms, 2 k-points) to 4.8 min (120 atoms, 2 k-points) on 16 vCPUs (Intel Xeon), summing to 8.5 min.", "Together these used 22 vCPU-hours.", "These runs were for 3 cuts of its faces together."]}}